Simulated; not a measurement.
{"film": "amorphous AlN", "guest": "Ca", "method": "Plane-wave PAW DFT in our DFT code, at Γ, in fixed periodic cells with one added atom of the guest. Many starts were proposed by a learned potential, and r²SCAN found every structure here, with a cutoff of 330 eV, coarse grids and a held total spin. Energies are single points at those structures, with a free spin and the program's search for lower electronic states, in r²SCAN, r²SCAN+rVV10 and PBEsol at 570 eV, and in HSE06 and DD-PBE0 at 510 eV. (The cutoffs are smooth, and the program's warnings quote their upper ends, 10% higher.) Another method may prefer another site, spin or path than r²SCAN's. DD-PBE0 is PBE0 with 1/ε∞ of exact exchange, here 0.23. A full shell with a wide gap was tested for a magnetic state only in r²SCAN. There is no spin–orbit coupling, and no thermal or zero-point term. A cell's highest filled and lowest empty Kohn–Sham levels are given where they lie at the guest, shifted for its images, which can put them outside the gap.", "cells": "The film is modelled by 6 periodic cells, with no surface, which were chosen from 12 for a low energy and a wide gap. First the learned potential PET-MAD-S 1.6 quenched them from the melt at a median rate of about 100 K/ps, with springs to keep hot anions from pairing. r²SCAN, in an earlier build of our DFT code, then aged each by keeping whichever of over 100 local disturbances lowered it, and r²SCAN+rVV10 relaxed it to zero stress. This record uses 3 of them.", "check_against_measurements": "We found no measured energy of solution or charge level to check these against. Ten ions' bonds in silica, two silicate glasses and As₂Se₃ were a mean of 3.7% from those in X-ray absorption, and mostly too long, which missed our mark of 3%. The measured ions have compensating charges nearby, which these lack, and six are in a glass of another composition.", "known_errors": "Cells scatter by a median 0.14 eV, and in 10 trials another seed's first search moved the stablest energy by a mean of 0.15 eV (each about 6% of a typical one), and at worst by 0.65 eV. In cells four times as large, 9 energies at charge +1 moved by a mean of 0.02 eV (about 1%), 16 at +2 by 0.10 eV (2%), and 10 at higher charges by 0.25 eV (5%), and at worst by 0.53 eV. About a tenth of charged sites have a potential that is centred away from the guest, and can be further off. VASP's r²SCAN, at the same structures, differed from 21 energies of solution by a mean of 0.04 eV (1.5%). A search twice as hard found a site over 0.1 eV lower for 16 of 81 charges, and ended that much higher for 3. Real films have rarer and deeper sites, and other defects, than a few small cells do, and their density may differ.", "film_alone": {"atoms_in_a_cell": {"Al": 54, "N": 54}, "density_g_per_cm3": 3.11, "r²SCAN_permittivity_at_Γ_as_a_median_of_three_cells": {"static": 9.71, "optical": 4.26}, "gap_at_Γ_eV": {"r²SCAN": 2.81, "r²SCAN+rVV10": 2.77, "PBEsol": 2.27, "HSE06": 3.54, "DD-PBE0": 4.12}}, "definitions": "An energy of solution is that of moving one atom from its own crystal (fcc Ca, relaxed in each semilocal method on a dense mesh), or from the vacuum, to the lowest site found in a cell. Any electrons go to or from the middle of that method's gap. A real contact sets another Fermi level, and each eV higher adds the charge × 1 eV, so a negative energy needn't mean that the metal dissolves. A charge is the whole cell's, and needn't be the guest's oxidation state. Its images are corrected by Kumagai and Oba's scheme. Charges from 0 to +2 were tried. A learned potential relaxed over 100 starts in a cell, in its voids and its bonds, and at each charge r²SCAN relaxed the lowest few and some others. The guest replaces no atom, so a slow reaction with the film could end lower. A charge has values only if r²SCAN leaves no loose electron, hole or spin in the film in at least half of the cells, though the film's own bonds may take up or give a pair of electrons. A level under 0 or over the gap lies in a band. Two of the film's atoms count as bonded up to 0.33 Å over their covalent radii's sum, unless both are Si, Ge, B or P and they share two or more N, O or C neighbours. A bond is listed as broken or made only if their distance also changes by over 0.5 Å, and a metal's contacts with metals, Si or Ge aren't listed.", "stablest_charge_at_mid-gap": {"r²SCAN": "+2", "r²SCAN+rVV10": "+2", "PBEsol": "+2", "HSE06": "+2", "DD-PBE0": "+2"}, "its_mean_energy_of_solution_eV": {"from_its_crystal": {"r²SCAN+rVV10": -0.4, "PBEsol": -0.65}, "from_the_free_atom": {"r²SCAN": -2.26, "r²SCAN+rVV10": -2.64, "PBEsol": -2.76, "HSE06": -2.28, "DD-PBE0": -2.29}}, "mean_charge_levels_over_the_valence_edge_eV": {"r²SCAN": {"+2/0": 1.65}, "r²SCAN+rVV10": {"+2/0": 1.64}, "PBEsol": {"+2/0": 1.44}, "HSE06": {"+2/0": 2.23}, "DD-PBE0": {"+2/0": 2.52}}, "methods_agree_on": {"the_stablest_charge": true, "the_sign_from_its_crystal": true, "the_sign_from_the_free_atom": true}, "by_charge": {"0": {"mean_from_its_crystal_eV": {"r²SCAN": 0.33, "r²SCAN+rVV10": 0.11, "PBEsol": -0.04}, "mean_from_the_free_atom_eV": {"r²SCAN": -1.78, "r²SCAN+rVV10": -2.12, "PBEsol": -2.14, "HSE06": -1.36, "DD-PBE0": -1.38}, "r²SCAN_lowest_sites": {"cell 1": {"from_its_crystal_eV": 0.95, "film's_bonds_changed": {"broken": {"Al–N": 1}}, "neighbours_Å": "N 2.27, N 2.34, N 2.37, N 2.50, N 2.57, Al 2.70, N 2.80, Al 3.00, N 3.02", "cell's_moment_μB": 0, "atoms_within_3.6_Å_of_the_guest_xyz": "N 1.08 1.79 0.87; N 1.63 -1.16 -1.20; N -1.34 -1.68 1.01; N -0.05 1.50 -2.00; N -2.44 0.58 -0.56; Al -2.25 -1.36 -0.62; N -0.95 -1.74 -1.98; Al 1.42 2.30 -1.00; Al -0.47 -0.16 -2.86; Al 2.66 -1.33 0.29; Al 1.71 -0.05 2.46; N 1.59 -1.87 1.76; Al -1.69 2.14 -1.37; Al 0.16 -2.89 1.20; Al -1.68 -0.60 2.62; Al 0.76 -2.71 -1.70; Al -0.18 3.13 1.10; N 3.21 0.16 1.17; N -0.06 0.16 3.46; Al 2.52 -0.21 -2.47"}, "cell 2": {"from_its_crystal_eV": -0.42, "film's_bonds_changed": {"broken": {"Al–N": 11}, "made": {"Al–N": 9}}, "neighbours_Å": "N 2.34, N 2.43, N 2.54, N 2.63, N 2.77, N 2.89", "guest's_Bader_charge_e": 1.5, "cell's_moment_μB": 0, "atoms_within_3.6_Å_of_the_guest_xyz": "N 1.25 -1.72 0.97; N 0.20 1.87 1.54; N -1.93 -1.64 0.18; N 1.56 -0.86 -1.93; N -0.62 1.17 -2.43; N -2.44 1.50 0.35; Al -0.68 -2.70 -1.16; Al 2.07 1.56 1.62; Al 0.15 -0.56 -3.02; N 3.04 0.45 0.32; Al 1.05 -1.09 2.71; Al -3.12 -0.20 -0.22; N -0.76 -0.58 3.03; Al -1.09 2.91 0.73; Al 2.81 0.47 -1.56; Al -1.82 -1.81 2.12; Al 0.44 2.66 -2.02; Al -2.35 1.82 -1.61; Al -0.82 1.30 3.05; Al 3.09 -1.35 0.78; N -1.18 -1.86 -2.74"}, "cell 3": {"from_its_crystal_eV": 0.46, "film's_bonds_changed": {"broken": {"Al–N": 5}, "made": {"Al–N": 4}}, "neighbours_Å": "N 2.23, N 2.30, N 2.71, N 2.78, N 2.80, Al 2.86, N 2.99, Al 3.01, Al 3.04, N 3.06, Al 3.13", "cell's_moment_μB": 0, "atoms_within_3.6_Å_of_the_guest_xyz": "N 0.08 -1.23 -1.85; N -1.02 1.99 -0.53; N -0.05 -0.38 2.68; N 1.57 1.92 1.26; Al 0.54 -2.63 -0.72; N -0.67 -2.60 0.78; Al -0.11 2.70 0.90; Al 1.58 0.40 2.35; N -2.63 0.10 1.42; Al 0.61 -2.05 2.12; Al -2.39 -1.73 0.74; N 2.31 -1.10 1.68; Al 2.79 -1.41 -0.13; Al -2.77 1.56 0.14; Al -1.50 0.71 2.74; Al -1.60 -1.67 -2.29; Al 0.78 -0.21 -3.20; Al -0.03 2.65 -2.03; Al 2.69 2.06 -0.25; N 3.41 0.30 -0.67; N -3.01 -1.69 -0.98"}}}, "+2": {"mean_from_its_crystal_eV": {"r²SCAN+rVV10": -0.4, "PBEsol": -0.65}, "mean_from_the_free_atom_eV": {"r²SCAN": -2.26, "r²SCAN+rVV10": -2.64, "PBEsol": -2.76, "HSE06": -2.28, "DD-PBE0": -2.29}, "r²SCAN_lowest_sites": {"cell 1": {"charge_correction_in_that_eV": 0.86, "film's_bonds_changed": {"broken": {"Al–N": 6}, "made": {"Al–N": 5}}, "neighbours_Å": "N 2.38, N 2.39, N 2.44, N 2.53, N 2.55, N 2.64, Al 2.70, Al 2.78", "guest's_Bader_charge_e": 1.49, "cell's_moment_μB": 0, "atoms_within_3.6_Å_of_the_guest_xyz": "N 1.38 -0.93 -1.70; N -2.23 0.25 -0.82; N -0.99 1.83 1.28; N 0.39 -0.77 2.38; N -0.68 -2.44 0.30; N 1.64 1.99 -0.59; Al 0.15 -2.35 -1.32; Al -1.13 0.43 2.50; Al 2.07 0.77 -1.98; Al -2.21 1.98 -0.22; Al 0.58 2.82 0.88; Al 0.49 -2.50 1.71; Al 1.94 0.33 2.64; N 3.13 -0.13 1.25; N -1.05 -1.89 -2.64; Al -2.37 -0.57 -2.41; Al -3.37 -0.63 0.30; Al 0.37 -0.82 -3.37; Al 3.02 1.67 0.68; N 1.83 2.16 2.09; N -2.75 -0.63 2.12"}, "cell 2": {"from_its_crystal_eV": -0.77, "charge_correction_in_that_eV": 0.65, "film's_bonds_changed": {"broken": {"Al–N": 9}, "made": {"Al–N": 8}}, "neighbours_Å": "N 2.37, N 2.44, N 2.62, N 2.70, N 2.76, N 2.79, Al 2.79, N 3.01", "guest's_Bader_charge_e": 1.5, "cell's_moment_μB": 0, "atoms_within_3.6_Å_of_the_guest_xyz": "N 0.23 1.77 1.56; N 1.05 -2.03 0.84; N -0.57 0.99 -2.36; N -2.00 -1.79 0.33; N -2.40 1.31 0.40; N 1.67 -1.08 -1.95; Al -0.61 -2.64 -0.67; Al 2.09 1.35 1.64; N 2.98 0.21 0.32; Al 0.22 -0.77 -2.95; Al -1.08 2.79 0.74; Al 1.00 -1.32 2.66; Al -3.15 -0.37 -0.16; N -0.76 -0.71 3.00; Al -2.32 1.63 -1.56; Al 0.48 2.51 -1.99; Al 2.85 0.27 -1.57; Al -0.85 1.18 2.97; N -1.06 -2.05 -2.48; Al 3.03 -1.60 0.70; Al -1.90 -1.97 2.24; N 2.28 2.14 -1.76"}, "cell 3": {"charge_correction_in_that_eV": 0.83, "film's_bonds_changed": "none", "neighbours_Å": "N 2.26, N 2.31, N 2.48, Al 2.68, N 2.70, N 2.77, N 2.90, Al 3.02", "guest's_Bader_charge_e": 1.44, "cell's_moment_μB": 0, "atoms_within_3.6_Å_of_the_guest_xyz": "N 2.08 -0.12 -0.88; N -1.74 -1.19 -0.94; N -0.87 -1.26 1.95; Al -0.46 2.62 0.30; N -0.31 1.79 2.00; N -1.88 1.85 -0.81; Al -1.58 -2.33 0.59; N 1.01 2.55 -0.95; Al 1.59 1.15 -2.18; Al -1.63 0.36 2.49; Al 1.31 0.95 2.55; Al -2.99 0.36 -0.53; N 2.11 -1.06 1.96; Al -0.59 -0.96 -2.89; Al 0.67 -2.32 1.96; Al 3.04 0.03 0.67; N 0.01 0.78 -3.21; Al 2.33 -1.83 -1.49; N 2.57 1.69 1.45; N -3.18 0.29 1.36; Al -1.32 2.01 -2.63"}}}}, "charges_with_no_value": {"+1": "In r²SCAN an electron lies in the film, away from the guest, in most or all of the cells."}, "run_times": ["the guest's starting places, by geometry alone, 3 runs: 9 to 21 s each on 4 vCPUs (Intel Xeon).", "relaxations with a learned potential, and not DFT, 18 runs (109 atoms): 4 to 17 s each on one shared H100.", "relaxations at each charge, in r²SCAN at the searches' cutoff, in our DFT code, 3 runs (109 atoms): 303 to 2,642 s each on 8 vCPUs (AMD EPYC, AMD EPYC 9755, Intel Xeon).", "single points in r²SCAN, then r²SCAN+rVV10, then PBEsol, with the search for lower states, in our DFT code, 9 runs (108 to 109 atoms): 38 to 162 s each on 8 vCPUs (AMD EPYC, Intel Xeon).", "single points in HSE06, then DD-PBE0, with the search for lower states, in our DFT code, 3 runs (108 atoms): 12 to 17 s each on one H200.", "relaxations at each charge, in r²SCAN at the searches' cutoff, in our DFT code (109 atoms): 133 s on 4 vCPUs (Intel Xeon).", "single points in HSE06, then DD-PBE0, with the search for lower states, in our DFT code, 6 runs (109 atoms): 13 to 23 s each on one H100.", "relaxations of the film with the guest taken out, in r²SCAN at the searches' cutoff, in our DFT code, 3 runs (108 atoms): 169 to 461 s each on 4 vCPUs (Intel Xeon).", "single points in r²SCAN, with the search for lower states, in our DFT code, 3 runs (108 atoms): 62 to 128 s each on 8 vCPUs (Intel Xeon).", "the free atom in r²SCAN, in our DFT code (1 atoms): 54 s on 8 vCPUs (AMD EPYC).", "the free atom in r²SCAN+rVV10, in our DFT code (1 atoms): 56 s on 8 vCPUs (AMD EPYC).", "the free atom in PBEsol, in our DFT code (1 atoms): 7 s on 8 vCPUs (AMD EPYC).", "the free atom in HSE06, in our DFT code (1 atoms): 33 s on 8 vCPUs (AMD EPYC).", "the free atom in DD-PBE0, in our DFT code (1 atoms): 67 s on 8 vCPUs (Intel Xeon).", "the guest's own crystal, relaxed in r²SCAN, in our DFT code (1 atoms): 35 s on 8 vCPUs (AMD EPYC).", "the guest's own crystal, relaxed in r²SCAN+rVV10, in our DFT code (1 atoms): 47 s on 8 vCPUs (AMD EPYC).", "the guest's own crystal, relaxed in PBEsol, in our DFT code (1 atoms): 14 s on 8 vCPUs (AMD EPYC)."]}